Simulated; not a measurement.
{"formula": "CaRhP", "space_group": "I4_1md", "property": "plasma frequency and Fermi velocity", "method": {"name": "r²SCAN", "program": "The DFT code and BoltzTraP2 26.3.1", "known_error": "In our tests on 28 metals, its plasma frequencies missed the measured ones by 13% in the median and were mostly too high, most of all in the magnets Fe and FeSn, at 1.7 and 2.6 times the measured."}, "notes": ["BoltzTraP2 interpolated the bands from 525 irreducible k-points. The sums over the Fermi surface are at 300 K, without spin–orbit coupling. The plasma frequency is Drude's, unscreened. All electrons are taken to have one mean free path λ, which isn't calculated. Correlations that make electrons heavier are left out."], "caution": "The crystal's structure or ground state is in some doubt; see the notes after the results.", "values": {"plasma_frequency_eV": 3.38, "rms_fermi_velocity_1e5_m_per_s": 4.02, "resistivity_times_mean_free_path_1e-16_ohm_m2": 21.2, "lowest_plasma_frequency_eV": 3.31, "highest_plasma_frequency_eV": 3.41, "resistivity_times_mean_free_path_along_best_axis_1e-16_ohm_m2": 18.1, "resistivity_times_mean_free_path_along_worst_axis_1e-16_ohm_m2": 32.6}, "structure": {"cell": {"a": 4.142, "c": 13.319}, "sites": [["Ca", "4a", 0, 0, 0], ["Rh", "4a", 0, 0, 0.4136], ["P", "4a", 0, 0, 0.5844]], "relaxed_in": "r²SCAN", "starting_structure": "a calculated one, made by putting other elements into a structure from the Materials Project or the Crystallography Open Database and relaxing it with the learned potential PET-OMat"}, "ground_state": {"method": "r²SCAN", "program": "dft", "energy_above_hull_meV_per_atom": 34, "magnetic_order": "none"}, "notes_on_the_results": {"notes": ["The plasma frequency is 3.41 eV in the ab plane and 3.31 along c, with a root mean square of 3.38. On their own k-mesh, these sums have 0.52 states per eV and atom at the Fermi level.", "The resistivity times λ is 18.1 × 10⁻¹⁶ Ω m² in the ab plane and 32.6 along c, with a harmonic mean of 21.2.", "The remaining notes are on the crystal's structure and ground state.", "The crystal lies 34 meV per atom above another structure of this formula, one from OQMD in space group P2_13."]}, "run_times": {"this_property": ["r²SCAN single point with band energies, 2 runs (6 atoms, 400 k-points): 18 s (bands at 87 k-points) and 22 s (bands at 180 k-points) on 4 vCPUs (AMD EPYC).", "r²SCAN single point with band energies, 3 runs (6 atoms, 400 k-points): from 12 s (bands at 320 k-points) to 17 s (bands at 525 k-points) on 16 vCPUs (AMD EPYC), summing to 44 s.", "BoltzTraP2, band interpolation and Boltzmann transport, 3 runs (6 atoms, 4 bands): from 6 s (87 irreducible k-points) to 8 s (180 irreducible k-points) on 4 vCPUs (Intel Xeon), summing to 21 s.", "Together these used 16 vCPU-minutes."]}}